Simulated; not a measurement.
{"formula": "Rb6UMo4O18", "space_group": "C2/c", "property": "point defect", "of": {"defect": "Rb vacancy", "site": ["Rb", "8f", 0.1407, 0.1753, 0.8361]}, "method": {"name": "r²SCAN supercell at one k-point, searched from several starting structures in PBEsol, corrected for its size, and set against HSE06's band edges", "program": "VASP 6.6.1, with our DFT code for the band edges and the permittivity, and pydefect 0.10.1 for the correction"}, "notes": ["The band edges are HSE06's, by our DFT code, 4.5 eV apart. Aligned by the mean electrostatic potential, HSE06's valence-band top lies 0.78 eV below r²SCAN's, and its conduction-band bottom 0.98 eV above r²SCAN's, whose gap is 2.74 eV with the supercell's settings. These values leave out spin–orbit coupling, which narrows the ground state's gap by 0.25 eV. Unless it is said below, a deep level stays put while those edges move, so its depth changes by that edge's shift.", "The remaining notes are on the crystal's structure and ground state.", "Where empty 5f levels set the gap, that in r²SCAN can be far narrower than a hybrid functional's, and we haven't tested it against measurement.", "With spin–orbit coupling a gap in r²SCAN is usually too narrow, so it needn't be nearer the real one than the gap without."], "caution": "Some of these results are doubtful; see the notes after them.", "values": {"stable_charges": null, "transition_levels": null, "formation_energy_with_fermi_level_at_valence_band_top_eV": null, "formation_energy_with_fermi_level_in_mid_gap_eV": null}, "structure": {"cell": {"a": 17.332, "b": 11.522, "c": 13.984, "beta": 127.67}, "sites": [["Rb", "4e", 0, 0.1822, 0.25], ["Rb", "4e", 0, 0.508, 0.25], ["Rb", "8f", 0.1407, 0.1753, 0.8361], ["Rb", "8f", 0.2126, 0.3613, 0.6671], ["U", "4a", 0, 0, 0], ["Mo", "8f", 0.064, 0.3139, 0.0452], ["Mo", "8f", 0.2381, 0.0596, 0.572], ["O", "8f", 0.0039, 0.0394, 0.877], ["O", "8f", 0.0104, 0.3057, 0.8909], ["O", "8f", 0.0168, 0.384, 0.4385], ["O", "8f", 0.0808, 0.1639, 0.101], ["O", "8f", 0.1432, 0.0955, 0.5889], ["O", "8f", 0.1671, 0.3399, 0.3499], ["O", "8f", 0.1769, 0.3839, 0.1241], ["O", "8f", 0.1869, 0.0636, 0.419], ["O", "8f", 0.2157, 0.4189, 0.8747]], "relaxed_in": "r²SCAN", "starting_structure": "a calculated one from the Materials Project"}, "ground_state": {"method": "r²SCAN", "program": "our DFT code", "energy_above_hull_meV_per_atom": 0, "magnetic_order": "none"}, "notes_on_the_results": {"notes": ["Charges from +1 to −1 were calculated, in a supercell of 58 atoms whose images lie 10.4 Å apart. There, at one mean-value k-point, away from Γ, VASP relaxed eight defect structures with PBEsol, and then, with r²SCAN, the best at each charge that the defect held. A relaxation stops, often at its first step in the second functional, once it is predicted to gain under 4 meV more in the first or 8 meV in the second, and that gain is counted. One that runs out of steps may have up to 50 meV left. The size correction (after Kumagai and Oba) uses a static permittivity of 6.5 to 7.6 by axis. Of three sites it is on the one that is lowest at a charge of −1, by 0.24 and 0.30 eV in PBEsol. Its other charges were started only there, and on another site its levels may differ. Of the four sites that Rb has, only three were calculated.", "The defect's levels aren't settled, since at a charge of +1 the whole cell rearranged. Started from the same rearrangement, the perfect supercell gains nothing that matters in PBEsol, so the rearrangement is the defect's own, and reaches too far for this cell.", "The study goes on without counting those runs of the defect, so none of the numbers below is settled. That leaves no calculated state at a charge of +1, though one there may be stable. It may lie far lower, so any formation energy below may be far too high, and any charge beyond those that were calculated is a guess. As the Fermi level rises through the gap, the defect's charge goes from 0 to −1. (0/−1) lies 1.48 eV above the valence-band top and 3.01 eV below the conduction-band bottom: its hole traps itself on a pair of O that were 3.21 Å apart. That comes from the closed shell's own orbital, counted from the band edge, which avoids the self-interaction that spreads such a carrier. This level moves with that edge, so HSE06's shift is no part of its depth.", "At a charge of −1, its 8 nearest O (at first 2.90 to 3.38 Å away) move by up to 0.3 Å outwards. At a charge of 0 the defect has the trapped hole. It is shared by two O, which close from 3.21 to 2.19 Å and hold 43% and 40% of its orbital.", "Formation energy, not settled: 1.33 eV with the Fermi level in mid-gap (2.10 eV at the valence-band top and −0.92 eV at the conduction-band bottom), under the conditions of growth that favour the defect most, with a chemical potential, counted from the element at 0 K, of −3.16 eV for Rb, in equilibrium with O₂ gas at 1000 K and 1 bar, solid Rb₂Mo₂O₇ (structure by analogy) and solid Rb₂UMo₂O₁₀ from the Materials Project. Under the conditions that favour it least, it costs 0.85 eV more. Where the energy is below zero, the defect would form until it had moved the Fermi level.", "At a charge of 0 the defect can capture an electron from the conduction-band bottom, which frees 3.01 eV. Its luminescence isn't settled, since its levels aren't, so these numbers are only for information. The atoms then move, by 10.9 amu^½ Å in mass-weighted distance, and give 1.85 eV to phonons, so the emission peaks at 1.16 eV. Of that relaxation, 0.39 eV is the correction for the cell's size, mostly for the ions' polarisation beyond it. The motion and its forces are only those within the cell. By the forces that set off that motion, the phonons' mean energy is 56 meV, and so the Huang–Rhys factor is 33. That makes the band 0.76 eV wide at half its height in the cold, and 0.85 eV at 300 K. The two states' parabolas cross 0.18 eV up, which is the classical barrier to capture without light. Any error in HSE06's gap passes into these energies.", "At a charge of +1 at least one starting structure didn't settle, or rearranged the whole cell, and is left out. Much of the conduction-band bottom lies on U, whose 5f levels r²SCAN misplaces, so the defect's levels are less sure than usual.", "These further numbers aren't settled. A state at a charge of +1 isn't counted, since the whole cell rearranged. If it is counted, then by r²SCAN's own states, at +1 and −1, without the trapped one, (+1/−1) lies 1.41 eV above the valence-band top.", "The remaining notes are on the crystal's structure and ground state.", "The ground state's band edges weren't searched for again with spin–orbit coupling, so its gap with that may be too wide."], "on_the_method": {"known_error": "This sort of defect wasn't checked systematically, but donors' levels deeper than 0.1 eV were 0.4 eV from measured ones on average, and anion vacancies' 0.6 eV; formation energies were 0.5 eV off for Schottky and Frenkel pairs, nearly all in halides, and a like calculation of neutral oxygen vacancies was 0.8 eV off."}}, "run_times": {"this_property": ["Our DFT code, r²SCAN single point (58 atoms, 12 k-points): 8 s on 16 vCPUs (AMD EPYC).", "Our DFT code, HSE06 single point with band energies (58 atoms, 9 k-points, bands at 1 k-point): 5.7 min on 32 vCPUs (Intel Xeon).", "Our DFT code, r²SCAN single point with band energies (58 atoms, 18 k-points, bands at 4 k-points): 14 s on 16 vCPUs (AMD EPYC).", "Our DFT code, r²SCAN DFPT Γ-point phonons, permittivity and Born charges with their ground state (58 atoms, 16 k-points, 16-point k-mesh for the field's response in a reduced basis): 2.7 h on 32 vCPUs (Intel Xeon).", "pydefect, finite-size charge corrections, 17 runs: 2 to 4 s each on 4 vCPUs (AMD EPYC), summing to 46 s.", "Its runs, timed or not, include those on the perfect crystal, and any on an element, but not those behind its hull of competing phases."]}}